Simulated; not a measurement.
{"formula": "C13H15NO", "space_group": "P-1", "property": "band gap", "method": {"name": "HSE06, without phonons or spin–orbit coupling, but for the values that name the coupling", "program": "dft", "known_error": "In our tests on crystals of molecules or rare-gas atoms, HSE06's gap was 2 to 4.6 eV narrower than our G₀W₀'s and 3.8 narrower than one measured band gap, though 0.3 above one edge of absorption."}, "notes": ["HSE06's band edges were sought on its k-mesh, at points where the ground state's bands lie at or near their edges, and where its own levels pointed to a narrower gap. So a place that symmetry doesn't fix is usually taken from those bands, and is only rough.", "Coordinates of k are in the reciprocal axes of the conventional cell."], "values": {"band_gap_eV": 4.52, "gap_type": "indirect", "valence_top_at": "near k = (0.43, 0.23, 0.36)", "conduction_bottom_at": "zone-boundary point k = (0.5, 0.5, 0)", "least_direct_gap_eV": 4.58, "least_direct_gap_at": "zone-boundary point k = (0.5, 0.5, 0)", "band_gap_with_spin_orbit_eV": 4.52}, "structure": {"cell": {"a": 7.894, "b": 8.657, "c": 8.614, "alpha": 69.19, "beta": 76.76, "gamma": 64.59}, "sites": [["C", "2i", 0.0052, 0.2965, 0.4213], ["C", "2i", -0.0018, 0.1927, 0.0421], ["C", "2i", 0.0201, 0.4201, 0.7789], ["C", "2i", 0.0878, 0.6934, 0.1222], ["C", "2i", 0.0908, 0.4134, 0.315], ["C", "2i", 0.1156, 0.1166, 0.5313], ["C", "2i", 0.1901, 0.6451, 0.5794], ["C", "2i", 0.2116, 0.3646, 0.7837], ["C", "2i", 0.2111, 0.1058, 0.0198], ["C", "2i", 0.2883, 0.5528, 0.1182], ["C", "2i", 0.2938, 0.4003, 0.2826], ["C", "2i", 0.2994, 0.4798, 0.681], ["C", "2i", 0.4498, 0.2224, 0.2715], ["H", "2i", 0.0223, 0.052, 0.6132], ["H", "2i", 0.0341, 0.723, 0.8767], ["H", "2i", 0.055, 0.9126, 0.8891], ["H", "2i", 0.0804, 0.7811, 0.1918], ["H", "2i", 0.2134, 0.0285, 0.4576], ["H", "2i", 0.2, 0.1277, 0.6085], ["H", "2i", 0.2597, 0.7331, 0.4975], ["H", "2i", 0.3114, 0.5, 0.0134], ["H", "2i", 0.3191, 0.4356, 0.3833], ["H", "2i", 0.3956, 0.606, 0.1027], ["H", "2i", 0.4251, 0.1747, 0.1804], ["H", "2i", 0.4497, 0.442, 0.6788], ["H", "2i", 0.4154, 0.7613, 0.7676], ["H", "2i", 0.4487, 0.1405, 0.8873], ["H", "2i", 0.4638, 0.1189, 0.3911], ["O", "2i", 0.2988, 0.9606, 0.1173], ["N", "2i", 0.3035, 0.196, 0.8931]], "relaxed_in": "r²SCAN+rVV10", "starting_structure": "a measured one from the Crystallography Open Database"}, "ground_state": {"method": "r²SCAN+rVV10", "program": "dft", "energy_above_hull_meV_per_atom": 104, "band_gap_eV": 3.72, "magnetic_order": "none"}, "notes_on_the_results": {"notes": ["Spin–orbit coupling doesn't change the gap in r²SCAN on this structure, and so is taken not to change HSE06's.", "The remaining notes are on the crystal's structure and ground state.", "Its volume ends 8% smaller than in the measured structure from which it began. The calculation leaves out thermal and zero-point expansion."]}, "run_times": {"this_property": ["HSE06 single point with band energies (60 atoms, 12 k-points, bands at 7 k-points): 50 s on 16 vCPUs (Intel Xeon).", "r²SCAN single point, 2 runs (60 atoms): 10 s (3×3×3 k-mesh) and 32 s (100 k-points) on 16 vCPUs (Intel Xeon).", "r²SCAN single point with band energies, 3 runs (60 atoms, 3×3×3 k-mesh): from 13 s (bands at 15 k-points) to 29 s (bands at 94 k-points) on 16 vCPUs (Intel Xeon), summing to 67 s.", "r²SCAN+SOC single point with band energies (60 atoms, 3×3×3 k-mesh, with a search for the band edges over many further k-points): 29 s on 16 vCPUs (Intel Xeon).", "Together these used 50 vCPU-minutes.", "Of these, the runs added for a study of the band edges with spin–orbit coupling (methods run: r²SCAN, r²SCAN+SOC) used 37 vCPU-minutes.", "A calculation may also rest on runs that weren't added for it."]}}